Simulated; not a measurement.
{"formula": "Cu2MgO4", "space_group": "R3m", "property": "lattice thermal conductivity", "of": {"temperature_K": 600}, "method": {"name": "the phonons' Boltzmann equation with three-phonon, four-phonon and isotope scattering but none by electrons or spins, and wave-like tunnelling between branches, on forces from r²SCAN", "program": "The DFT code, phono3py 4.13 and FourPhonon 1.3, with our own scripts for the force constants", "known_error": "In our test on six metals, against the lattice's part in published calculations that have the electrons' scattering, three came within 15% and three were about 2 to 4 times too high, and four carbides and nitrides that we checked for their high values were 4 to 9 times too high."}, "notes": ["The crystal is taken as perfectly ordered, and any mixing of its elements on one kind of site, as in a solid solution, would usually lower the conductivity, and greatly if their masses differ widely.", "The conductivity is a mean over directions, for the perfect lattice as it is at 0 K, whether or not that survives to this temperature.", "The force constants were fitted to the forces in 46 randomly displaced supercells, without the long-range forces of Born charges, which need a gap.", "In r²SCAN the crystal has no gap, or one of under 0.1 eV. Heat that electrons carry, which is most of a good metal's, is left out, and so is their scattering of phonons. In our test, InAs, InSb and black phosphorus, whose calculated gaps are under 0.1 eV, came within 13% of their measured conductivities. Cu, TiC and θ-TaN came within 15% of the lattice's part in published calculations that have that scattering, but W was 4 times as high. Al was about 2 to 3.5 times as high as published even without it. TiN, HfN, TaC and NbC, which were checked for their high values, were 4 to 9 times as high as published lattice parts.", "The strongest bonds set the cubic forces' share, which says little of a loosely held atom.", "The carriers' medians are weighted by the heat that each mode carries, and that of the free path needn't be the product of the other two. These medians follow whichever modes still carry the heat, so more scattering can raise them.", "Branches are counted from the lowest at each wavevector.", "The phonons' mesh has 729 wavevectors, and a listed mode's share of the heat is that of all its equivalent wavevectors together. The modes nearest Γ also stand for the longer waves that the mesh misses, so their shares, and those of the lowest frequencies, depend on the mesh.", "Tunnelling between branches is in the conductivity, and is left out of the shares of the heat and of the medians.", "An element's sites are numbered in the order in which the structure lists them.", "The heat capacity and the diffusivity too are the vibrations' alone.", "The supercells' electrons are smeared by 0.2 eV, which weakens any anomaly that comes from the Fermi surface.", "Wavevectors q are in the reciprocal axes of the conventional cell.", "The remaining notes are on the crystal's structure and ground state.", "Without a U, r²SCAN can turn an insulating oxide or halide with moments into a metal.", "r²SCAN can give a metal moments that are too large, or that the real one lacks, and can choose the wrong order."], "caution": "Some of these results are doubtful; see the notes after them.", "values": {"conductivity_W_per_m_K": 5.8, "conductivity_by_axis_W_per_m_K": {"a": 6.1, "b": 6.1, "c": 5.3}, "isotopically_pure_conductivity_W_per_m_K": 5.9, "conductivity_in_100_nm_grains_W_per_m_K": 4.3, "conductivity_by_axis_within_one_100_nm_grain_W_per_m_K": {"a": 4.4, "b": 4.4, "c": 4.0}, "frequency_below_which_heat_is_carried_in_100_nm_grains_cm-1": {"50%": 86, "90%": 223}, "percent_of_heat_by_the_lowest_three_branches_in_100_nm_grains": 82, "lattice_thermal_diffusivity_mm2_per_s": 1.5, "isochoric_heat_capacity_MJ_per_m3_K": 3.83, "heat_carriers": {"median_free_path_nm": 32, "median_speed_km_per_s": 3.6, "median_lifetime_ps": 7.5, "percent_of_heat_capacity_that_carries_half_the_heat": 0.57}, "frequency_below_which_heat_is_carried_cm-1": {"50%": 72, "90%": 179}, "percent_of_heat_by_frequency_cm-1": {"0 to 50": 25, "50 to 100": 49, "100 to 150": 16, "150 to 200": 3, "200 to 250": 3, "250 to 300": 2, "over 300": 3}, "percent_of_heat_by_branch": {"1": 26, "2": 34, "3": 28, "4": 1, "5": 1, "6": 1, "7 to 42": 10}, "modes_that_carry_the_most_heat": [{"branch": 3, "at": "q = (1/9, 0, 0)", "equivalent_wavevectors": 6, "frequency_cm-1": 52, "speed_km_per_s": 7.1, "lifetime_ps": 20, "percent_of_heat": 8.1}, {"branch": 2, "at": "q = (1/9, 0, 0)", "equivalent_wavevectors": 6, "frequency_cm-1": 25, "speed_km_per_s": 3.7, "lifetime_ps": 42, "percent_of_heat": 4.5}, {"branch": 3, "at": "q = (1/9, 0, 1/3)", "equivalent_wavevectors": 6, "frequency_cm-1": 73, "speed_km_per_s": 6.5, "lifetime_ps": 9.4, "percent_of_heat": 3.0}, {"branch": 1, "at": "q = (1/9, 0, 0)", "equivalent_wavevectors": 6, "frequency_cm-1": 22, "speed_km_per_s": 3.3, "lifetime_ps": 35, "percent_of_heat": 2.9}, {"branch": 1, "at": "q = (0, 1/9, 1/3)", "equivalent_wavevectors": 6, "frequency_cm-1": 40, "speed_km_per_s": 4.1, "lifetime_ps": 23, "percent_of_heat": 2.9}, {"branch": 3, "at": "q = (0, 1/9, 1/3)", "equivalent_wavevectors": 6, "frequency_cm-1": 68, "speed_km_per_s": 6.4, "lifetime_ps": 8.6, "percent_of_heat": 2.6}, {"branch": 2, "at": "q = (1/9, 0, 1/3)", "equivalent_wavevectors": 6, "frequency_cm-1": 41, "speed_km_per_s": 3.9, "lifetime_ps": 22, "percent_of_heat": 2.4}, {"branch": 3, "at": "q = (1/9, 1/9, 1/3)", "equivalent_wavevectors": 12, "frequency_cm-1": 99, "speed_km_per_s": 6.2, "lifetime_ps": 5.1, "percent_of_heat": 2.4}], "heat_capacity_weighted_anharmonic_linewidth_percent_of_frequency": 3.2, "cubic_forces_at_classical_thermal_displacements_percent_of_harmonic": 25, "four_phonon_percent_of_heat_carrying_phonons_scattering": 12, "tunnelling_percent_of_conductivity": 11}, "structure": {"cell": {"a": 5.854, "c": 14.271}, "sites": [["Cu", "3a", 0, 0, 0], ["Cu", "9b", 0.165, 0.835, 0.4535], ["Mg", "3a", 0, 0, 0.2377], ["Mg", "3a", 0, 0, 0.6191], ["O", "3a", 0, 0, 0.3781], ["O", "3a", 0, 0, 0.864], ["O", "9b", 0.1559, 0.8441, 0.7108], ["O", "9b", 0.181, 0.819, 0.1957]], "relaxed_in": "r²SCAN", "starting_structure": "a calculated one from the Materials Project"}, "ground_state": {"method": "r²SCAN", "program": "dft", "energy_above_hull_meV_per_atom": 74, "magnetic_order": "antiferromagnetic"}, "notes_on_the_results": {"notes": ["Those differ slightly, which adds to the error of any difference between the runs, and can by itself fail a check.", "The forces are those of the antiferromagnetic state that was calculated, at 0 K. Its spins then have less symmetry than the crystal, so the fit averages the force constants over their domains, and misses the harmonic forces by 4.9%. Heat that the spins carry is left out, and so is their scattering of phonons. That scattering would lower the lattice's part, above all where the spins are disordered.", "The conductivity would be 12% higher without four-phonon scattering, and unchanged in the relaxation-time approximation.", "Our own correction for the longest sound waves, which phono3py's mesh samples poorly, gives 13% of the conductivity.", "The grains' walls are taken to scatter every phonon. The conductivity in grains includes 0.64 W/(m K) of tunnelling, which was calculated again with the walls' scattering added to the modes' widths. The values by axis within one grain include tunnelling.", "Tunnelling isn't calculated again for the mean values without four-phonon scattering and with one isotope of each element, but is held at 0.64 W/(m K).", "By the fitted force constants, the lowest optical mode at Γ is 158 cm⁻¹, moving the atoms mostly along c, with 83% of its kinetic energy on Cu (75% on Cu1) and 12% on O; and the lowest mode of the waves that double the cell, at q = (0, 0, 3/2), is 87 cm⁻¹, moving the atoms mostly perpendicular to c, with 66% of its kinetic energy on Cu (58% on Cu2) and 29% on O (11% on O3). A mode can be low because its atoms are heavy, so these shares needn't show which atom is held most loosely.", "A separate calculation of its harmonic spectrum, by frozen waves, found no imaginary mode at its own wavevectors.", "The remaining notes are on the crystal's structure and ground state.", "Another structure of this formula, one from the Materials Project in space group I4_1/a, lies 62 meV per atom below the crystal.", "In its magnetic order, a distortion strains the crystal by up to 1.5% and shifts atoms by up to 0.05 Å, which is averaged out in the structure that is given."]}, "run_times": {"this_property": ["Drawing of randomly displaced supercells: 3 s on 4 vCPUs (AMD EPYC).", "r²SCAN single point, 53 runs (spin-polarised): from 1.8 min (84 atoms, 3×3×3 k-mesh) to 9.6 min (112 atoms, 30 k-points) on 16 vCPUs, summing to 3.5 h.", "r²SCAN single point, with its SCF unconverged (140 atoms, 18 k-points, spin-polarised): 72 min on 16 vCPUs (AMD EPYC).", "r²SCAN single point (140 atoms, 18 k-points, spin-polarised): 4.4 h on 32 vCPUs (Intel Xeon).", "phono3py and FourPhonon, phonon Boltzmann transport with three-phonon scattering and randomly sampled four-phonon processes, after a fit of force constants to given forces (14 atoms, 729 three-phonon q-points): 5.5 min on 16 vCPUs (Intel Xeon).", "Together these used 220 vCPU-hours."]}}